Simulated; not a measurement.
{"formula": "Zn3BeTe4", "space_group": "I-42m", "property": "point defect", "of": {"defect": "Li on Be's site"}, "method": {"name": "DD-RSH-CAM supercell at one k-point, with the atoms held where r²SCAN+rVV10 left them after a search in PBEsol, and corrected for its size", "program": "VASP 6.6.1, with our DFT code for the band gap and the permittivities, and pydefect 0.10.1 for the correction", "known_error": "Four deep acceptors' levels were 0.4 to 1.2 eV deeper than measured."}, "notes": ["Charges from +1 to −1 were calculated, in a supercell of 48 atoms whose images lie 11.2 Å apart. There, at one mean-value k-point, away from Γ, VASP relaxed eight defect structures with PBEsol, and then, with r²SCAN+rVV10, the best at each charge that the defect held. A relaxation stops, often at its first step in the second functional, once it is predicted to gain under 4 meV more in the first or 8 meV in the second, and that gain is counted. One that runs out of steps may have up to 50 meV left. The size correction (after Kumagai and Oba) uses a static permittivity of 9.8 to 9.9 by axis.", "Only the nearest neighbours are listed, so longer bonds may be left out.", "A shallow level's depth isn't the hybrid's own, since the model takes its mass and permittivity from the study in r²SCAN.", "The remaining notes are on the crystal's structure and ground state.", "The gap in r²SCAN+rVV10 is typically 20 to 30% too narrow, by our tests.", "With spin–orbit coupling a gap in r²SCAN+rVV10 is usually too narrow, so it needn't be nearer the real one than the gap without."], "caution": "Some of these results are doubtful; see the notes after them.", "structure": {"cell": {"a": 5.972, "c": 11.918}, "sites": [["Zn", "2a", 0, 0, 0], ["Zn", "4d", 0, 0.5, 0.25], ["Be", "2b", 0, 0, 0.5], ["Te", "8i", 0.2368, 0.2368, 0.3802]], "relaxed_in": "r²SCAN+rVV10", "starting_structure": "a calculated one from the Alexandria database"}, "values": {"host_band_gap_eV": 3.15, "stable_charges": [0, -1], "transition_levels": [{"charges": "0/-1", "above_valence_band_eV": 0.07, "below_conduction_band_eV": 3.08, "kind": "shallow acceptor"}]}, "ground_state": {"method": "r²SCAN+rVV10", "program": "our DFT code", "energy_above_hull_meV_per_atom": 6, "magnetic_order": "none"}, "notes_on_the_results": {"notes": ["VASP then ran DD-RSH-CAM on two of the defect's structures and on the perfect cell, with the atoms held. Those are the states that were stable in r²SCAN or might become so, and the hybrid hasn't tested any other charge. The valence-band top is the perfect cell's highest level, moved by r²SCAN's step from its k-point to the true top, and the gap of 3.1 eV is DD-RSH-CAM's by our DFT code. These values leave out spin–orbit coupling, which narrows the ground state's gap by 0.27 eV. DD-RSH-CAM's share of exact exchange falls from 100% at short range to 13% at long range, which is the inverse of the crystal's electronic permittivity, and is half way between at 0.4 Å.", "As the Fermi level rises through the gap, the defect's charge goes from 0 to −1. (0/−1) is shallow: no deeper state of its hole was found, and a hydrogen-like model with a calculated band mass of 0.48 free-electron masses binds it by roughly 0.067 eV. No positive state was found to be stable in the gap.", "Counting from the valence-band top, the study from r²SCAN+rVV10's energies, in HSE06's gap of 2.8 eV, has (0/−1) shallow, about 0.067 eV from the valence-band top by a hydrogen-like model.", "At a charge of −1, it has 4 Te at 2.62 Å, where Be had 4 Te at 2.46 Å.", "In DD-RSH-CAM some of the charge is in a band at a charge of 0, so that state is left out.", "These further numbers aren't settled. A state at a charge of 0 isn't counted, since some of the charge is in a band. If it is counted, then by DD-RSH-CAM's own states, at 0 and −1, (0/−1) lies 0.35 eV above the valence-band top. The energy of so spread a hole depends on the cell. At its one k-point, the perfect crystal's highest filled level lies 0.14 eV below the valence-band top, and the hole gains up to 0.22 eV by exchange with itself."]}, "run_times": {"this_property": ["Our DFT code, r²SCAN DFPT permittivity and Born charges with their ground state (8 atoms, 75 k-points, 7×7×7 k-mesh for the density and further k-points of its own for the field's response): 2.1 min on 4 vCPUs (AMD EPYC).", "Our DFT code, RPA@r²SCAN dielectric matrix at one q-point with its ground state (8 atoms, 4 k-points, 886 empty bands, 150 eV screening cutoff): 19 s on 16 vCPUs (AMD EPYC).", "Our DFT code, DD-RSH-CAM single point (8 atoms, 75 k-points): 43 s on 16 vCPUs (AMD EPYC).", "Our DFT code, DD-RSH-CAM's screened stand-in single point with band energies (8 atoms, 75 k-points, bands at 4 k-points): 1.8 min on 16 vCPUs (AMD EPYC).", "Our DFT code, r²SCAN single point, 2 runs (8 atoms): 8 s (200 k-points) and 13 s (75 k-points) on 4 vCPUs.", "Our DFT code, r²SCAN single point with band energies, 2 runs (8 atoms, 75 k-points): 8 s (bands at 25 k-points) and 21 s (bands at 49 k-points) on 4 vCPUs.", "Our DFT code, HSE06 single point with band energies (8 atoms, 75 k-points, bands at 4 k-points): 79 s on 16 vCPUs (AMD EPYC).", "Our DFT code, r²SCAN single point with band energies (8 atoms, 5×5×5 k-mesh, bands at 4 k-points): 10 s on 4 vCPUs (AMD EPYC).", "Our DFT code, r²SCAN DFPT Γ-point phonons, permittivity and Born charges with their ground state (8 atoms, 75 k-points, 7×7×7 k-mesh for the density and further k-points of its own for the field's response): 51 s on 16 vCPUs (AMD EPYC).", "pydefect, finite-size charge corrections, 8 runs: 2 to 3 s each on 4 vCPUs (AMD EPYC), summing to 17 s.", "Its runs, timed or not, include those on the perfect crystal, and the semilocal search for the defect's structures."]}}